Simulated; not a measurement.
{"formula": "C12H8N6O2S2", "space_group": "P-1", "property": "effective masses", "method": {"name": "r²SCAN+rVV10 without spin–orbit coupling or phonons, as the bare bands' conductivity masses, averaged over each edge's carriers at 300 K", "program": "The DFT code and BoltzTraP2 26.3.1"}, "notes": ["A carrier's mass is the harmonic mean over directions.", "The distance to the next band is the least at one k-point, among the states within 0.1 eV of the edge.", "A density-of-states mass gives the effective density of states at 300 K, and can lie under the conductivity mass where a band isn't parabolic.", "Values are capped at 50 mₑ. A heavier mass is only rough, and the interpolation's noise can make it far too light.", "Coordinates of k are in the reciprocal axes of the conventional cell."], "caution": "Some of these results are doubtful; see the notes after them.", "structure": {"cell": {"a": 7.183, "b": 8.185, "c": 11.534, "alpha": 82.93, "beta": 81.13, "gamma": 68.37}, "sites": [["C", "2i", 0.0065, 0.4534, 0.2858], ["C", "2i", 0.0255, 0.0982, 0.3058], ["C", "2i", 0.0616, 0.7945, 0.6029], ["C", "2i", 0.072, 0.6186, 0.6131], ["C", "2i", 0.1024, 0.348, 0.1892], ["C", "2i", 0.1097, 0.1681, 0.2019], ["C", "2i", 0.3495, 0.7448, 0.8493], ["C", "2i", 0.3697, 0.895, 0.7863], ["C", "2i", 0.4317, 0.5873, 0.7877], ["C", "2i", 0.4522, 0.2587, 0.3908], ["C", "2i", 0.4703, 0.414, 0.3311], ["C", "2i", 0.4671, 0.8909, 0.6702], ["H", "2i", 0.0279, 0.9644, 0.3111], ["H", "2i", 0.1289, 0.8422, 0.5219], ["H", "2i", 0.1455, 0.5375, 0.5402], ["H", "2i", 0.2166, 0.8442, 1.0092], ["H", "2i", 0.2531, 0.6248, 1.0018], ["H", "2i", 0.3033, 1.0198, 0.8265], ["H", "2i", 0.376, 0.2594, 0.4794], ["H", "2i", 0.4755, 1.0136, 0.6268], ["O", "2i", 0.0573, 0.7003, 0.191], ["O", "2i", 0.0975, 0.2799, 0.6319], ["N", "2i", 0.0122, 0.3643, 0.7186], ["N", "2i", 0.191, 0.3903, 0.0849], ["N", "2i", 0.2029, 0.0807, 0.1055], ["N", "2i", 0.2574, 0.7399, 0.96], ["N", "2i", 0.4036, 0.5752, 0.3728], ["N", "2i", 0.4246, 0.4305, 0.8321], ["S", "2i", 0.2734, 0.2158, 0.0125], ["S", "2i", 0.4644, 0.7042, 0.2694]], "relaxed_in": "r²SCAN+rVV10", "starting_structure": "a measured one from the Crystallography Open Database"}, "values": {"electron_mass_mₑ": 3.8, "electron_masses_by_direction_mₑ": {"along c": 1.3, "at 17° from b": "over 50", "at 15° from the normal to the bc plane": "over 50"}, "electron_density_of_states_mass_mₑ": 8.6, "effective_density_of_conduction_states_at_300_K_per_cm3": 6.3e+20, "conduction_bottom_at": "zone-boundary point k = (0, 0.5, 0.5)", "distance_to_the_next_conduction_band_eV": 0.13, "hole_mass_mₑ": 20, "hole_masses_by_direction_mₑ": {"at 7° from c": 8.6, "at 19° from the normal to the ac plane": 49, "at 19° from a": "over 50"}, "hole_density_of_states_mass_mₑ": 13, "effective_density_of_valence_states_at_300_K_per_cm3": 1.1e+21, "valence_top_at": "near k = (0.37, 0.2, 0.53)", "distance_to_the_next_valence_band_eV": 0.1}, "ground_state": {"method": "r²SCAN+rVV10", "program": "dft", "energy_above_hull_meV_per_atom": 340, "magnetic_order": "none"}, "notes_on_the_results": {"notes": ["Electrons, whose edge lies at the zone-boundary point k = (0, 0.5, 0.5): 1.30 mₑ along c, 68 at 17° from b and 110 at 15° from the normal to the bc plane, with a harmonic mean of 3.80. Their density-of-states mass, with all bands and valleys, is 8.60 mₑ. At the edge's own wavevector, the next band lies 0.31 eV higher. Among the states within 0.1 eV of the edge, that vertical distance falls to about 0.13 eV.", "Holes, whose edge lies at a point near k = (0.37, 0.2, 0.53): 8.62 mₑ at 7° from c, 49.2 at 19° from the normal to the ac plane and 65 at 19° from a, with a harmonic mean of 19.8. Their density-of-states mass, with all bands and valleys, is 12.7 mₑ. At the edge's own wavevector, the next band lies 0.20 eV lower. Among the states within 0.1 eV of the edge, that vertical distance falls to about 0.10 eV.", "HSE06 puts the valence top at zone-boundary point k = (0.5, 0, 0.5), so the holes' masses may differ from these.", "The gap of these bands, 0.81 eV, is well under HSE06's with spin–orbit coupling, 1.43, so their edges may be other states than the real ones, or have other shapes.", "The remaining notes are on the crystal's structure and ground state.", "Its volume ends 8% smaller than in the measured structure from which it began. The calculation leaves out thermal and zero-point expansion.", "In our tests on crystals of molecules, so narrow a gap in r²SCAN+rVV10 was typically 25 to 40% narrower than HSE06's, which may itself be too narrow."], "on_the_method": {"known_error": "We have no test on crystals of molecules or on bands as narrow as its electrons' and holes', whose masses depend strongly on the functional, and whose real carriers often hop as small polarons."}}, "run_times": {"this_property": ["r²SCAN+rVV10 single point with band energies, 6 runs (60 atoms, 48 k-points): from 20 s (bands at 1 k-point) to 65 s (bands at 320 k-points) on 16 vCPUs, summing to 4.6 min.", "BoltzTraP2, band interpolation and Boltzmann transport (60 atoms, 4 bands, 584 irreducible k-points): 5 s on 4 vCPUs (AMD EPYC).", "Together these used 74 vCPU-minutes."]}}